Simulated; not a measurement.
{"formula": "Sr2Au3Sn6", "space_group": "P-62m", "property": "Mössbauer parameters", "of": {"nucleus": "197Au"}, "method": {"name": "r²SCAN", "program": "dft", "known_error": "Those of linear gold(I) were 11 to 38% too small, and those of square-planar gold(III) up to 1.9 mm/s off, most of all where the measured one is near zero."}, "notes": ["Spin–orbit coupling is left out, which can move the gradients at and beside Au and Sn. In our tests it moved some heavy elements' by next to nothing, and Bi's in Bi₂Se₃ by over half.", "The line was fitted to shifts from −1.47 to +2.45 mm/s, so one outside that range may be further off.", "The remaining notes are on the crystal's structure and ground state.", "r²SCAN puts grey tin, the reference for Sn, about 0.1 eV per atom too far below white tin, the metal (against the real difference in Mehl et al., arXiv:2010.07168). So a metal's formation energy can be about 0.1 eV too high for each Sn atom, as our fit to measured intermetallics also finds, with a wide scatter. That changes its energy above the hull only where elemental Sn is a competing phase."], "values": {"sites": {"Au": {"isomer_shift_mm_per_s": null, "quadrupole_splitting_mm_per_s": -0.7, "Vzz_1e21_V_per_m2": -6.19, "asymmetry": 0.62, "Vzz_axis": "at right angles to c (towards a neighbouring Sn)"}}}, "structure": {"cell": {"a": 8.435, "c": 4.829}, "sites": [["Sr", "2c", "1/3", "2/3", 0], ["Au", "3g", 0.3593, 0, 0.5], ["Sn", "3f", 0.2059, 0, 0], ["Sn", "3g", 0.6777, 0, 0.5]], "relaxed_in": "r²SCAN", "starting_structure": "a calculated one from the Alexandria database"}, "ground_state": {"method": "r²SCAN", "program": "dft", "energy_above_hull_meV_per_atom": 77, "magnetic_order": "none"}, "notes_on_the_results": {"notes": ["The parameters are for atoms at rest. Velocities are for the γ ray of 77.3 keV. The splitting has the sign of eQVzz, for the ground level's tabulated quadrupole moment Q of +547 mb (Stone, IAEA, INDC(NDS)-0833, 2021).", "At Au the isomer shift comes out as +3.31 mm/s.", "At Au, a coarser mesh of k-points changes the quadrupole splitting by 0.04 mm/s.", "By Löwdin's projections in the DFT code, Au's d orbitals hold 9.62 electrons, and dxy + dx²−y² − (dxz + dyz)/2 − dz² is −0.01, with z along the axis of Vzz. These counts move charge from anions to cations, so they compare only between sites with like neighbours, and to about 0.03 electron. A positive imbalance makes Vzz more positive, but uneven p orbitals, which aren't counted, often outweigh it.", "The isomer shift is against a source in Pt, from the density at the nucleus by a straight line that is fitted to the measured shifts of 12 sites. It misses those by nearly a fifth of their range, so the shift isn't given as a value."]}, "run_times": {"this_property": ["r²SCAN single point with electric field gradients (11 atoms, 832 k-points): 2.1 min on 4 vCPUs (Intel Xeon).", "r²SCAN single point with electric field gradients on a coarser k-mesh as a check (11 atoms, 360 k-points): 40 s on 4 vCPUs (Intel Xeon).", "r²SCAN single point (11 atoms, 360 k-points): 48 s on 4 vCPUs (AMD EPYC).", "Together these used 14 vCPU-minutes."]}}